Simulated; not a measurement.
{"series": "Ions by the loss of X from Al(NCO)X, in the gas", "what_changes": "the ligand X", "about": "These values are gathered from the members' own records, and the series may have further members that aren't given here. A pair of members is compared in the methods that have both. The methods disagree on it if two put it in opposite orders, each by more than any stated margin, and it's otherwise too close to tell if one is within that margin. Signs are counted likewise. A percentage is null where the mean size is within the margin. Agreement between methods doesn't show that they're right.", "quantities": [{"quantity": "the threshold at 0 K of dissociative attachment, with the electron on what is lost, in eV", "methods_and_checks": ["A threshold is the least energy that an electron has to bring for the parts at rest, with no barrier or resonance calculated, and a negative one means that the step gives out energy. Single points in PySCF, in a triple-zeta basis with diffuse functions (quadruple zeta for CCSD(T)), on ωB97X-D3(BJ) structures, with a shared spin–orbit shift and, unless the value is vertical, zero-point energy. A member may never have been made. Each ion has the lowest form that any start reached. Other isomers weren't searched for, and may lie lower. Thresholds of attachment aren't checked against measurements."], "members": [{"member": "e⁻ + AlH(NCO) → Al(NCO) + H⁻ (X = H)", "ωB97M-V": 0.65, "PBE0-D3(BJ)": 1.03, "r²SCAN-D4": 1.14, "B2GP-PLYP-D3(BJ)": 1.04, "CCSD(T)": 0.83}, {"member": "e⁻ + AlMe(NCO) → Al(NCO) + CH3⁻ (X = Me)", "ωB97M-V": 1.34, "PBE0-D3(BJ)": 1.7, "r²SCAN-D4": 1.79, "B2GP-PLYP-D3(BJ)": 1.55, "CCSD(T)": 1.42}, {"member": "e⁻ + AlCl(NCO) → Al(NCO) + Cl⁻ (X = Cl)", "ωB97M-V": -0.68, "PBE0-D3(BJ)": -0.35, "r²SCAN-D4": -0.18, "B2GP-PLYP-D3(BJ)": -0.45, "CCSD(T)": -0.51}, {"member": "e⁻ + Al(NCO)2 → Al(NCO) + NCO⁻ (X = NCO, isocyanato)", "ωB97M-V": -0.47, "PBE0-D3(BJ)": -0.09, "r²SCAN-D4": 0.11, "B2GP-PLYP-D3(BJ)": -0.23, "CCSD(T)": -0.38}], "agreement": {"margin": 0.05, "all methods": {"on_each_member's_sign": {"agree": 3, "disagree": 1}, "on_each_pair's_order": {"agree": 6, "disagree": 0}}, "PBE0-D3(BJ) against ωB97M-V": {"on_each_member's_sign": {"agree": 4, "disagree": 0}, "on_each_pair's_order": {"agree": 6, "disagree": 0}, "mean_difference": 0.362, "mean_absolute_difference_as_percent_of_the_mean_size": 46.2, "mean_absolute_difference_in_changes_between_members_as_percent_of_their_mean_size": 2.4}, "r²SCAN-D4 against ωB97M-V": {"on_each_member's_sign": {"agree": 3, "disagree": 1}, "on_each_pair's_order": {"agree": 6, "disagree": 0}, "mean_difference": 0.505, "mean_absolute_difference_as_percent_of_the_mean_size": 64.3, "mean_absolute_difference_in_changes_between_members_as_percent_of_their_mean_size": 5.6}, "B2GP-PLYP-D3(BJ) against ωB97M-V": {"on_each_member's_sign": {"agree": 4, "disagree": 0}, "on_each_pair's_order": {"agree": 6, "disagree": 0}, "mean_difference": 0.268, "mean_absolute_difference_as_percent_of_the_mean_size": 34.1, "mean_absolute_difference_in_changes_between_members_as_percent_of_their_mean_size": 7.7}, "CCSD(T) against ωB97M-V": {"on_each_member's_sign": {"agree": 4, "disagree": 0}, "on_each_pair's_order": {"agree": 6, "disagree": 0}, "mean_difference": 0.13, "mean_absolute_difference_as_percent_of_the_mean_size": 16.6, "mean_absolute_difference_in_changes_between_members_as_percent_of_their_mean_size": 5.3}}}, {"quantity": "the threshold at 0 K of dissociative ionisation, in eV", "methods_and_checks": ["A threshold is the least energy that an electron has to bring for the parts at rest, with no barrier or resonance calculated, and a negative one means that the step gives out energy. Single points in PySCF, in a triple-zeta basis with diffuse functions (quadruple zeta for CCSD(T)), on ωB97X-D3(BJ) structures, with a shared spin–orbit shift and, unless the value is vertical, zero-point energy. A member may never have been made. Each ion has the lowest form that any start reached. Other isomers weren't searched for, and may lie lower. The check that follows covers only the members that are marked as within it. On 16 measured thresholds of dissociative ionisation (of halomethanes, three hydrides and three carbonyls), ωB97M-V is off by a mean of 0.25 eV (2.1%), which passes the limit of 3% that was set beforehand, as do its trends."], "members": [{"member": "e⁻ + AlH(NCO) → Al(NCO)⁺ + H + 2 e⁻ (X = H)", "ωB97M-V": 10.61, "PBE0-D3(BJ)": 10.63, "r²SCAN-D4": 10.66, "B2GP-PLYP-D3(BJ)": 10.56, "CCSD(T)": 10.69}, {"member": "e⁻ + AlMe(NCO) → Al(NCO)⁺ + CH3 + 2 e⁻ (X = Me)", "ωB97M-V": 10.58, "PBE0-D3(BJ)": 10.65, "r²SCAN-D4": 10.5, "B2GP-PLYP-D3(BJ)": 10.51, "CCSD(T)": 10.61}, {"member": "e⁻ + AlCl(NCO) → Al(NCO)⁺ + Cl + 2 e⁻ (X = Cl)", "ωB97M-V": 12.1, "PBE0-D3(BJ)": 12.19, "r²SCAN-D4": 12.24, "B2GP-PLYP-D3(BJ)": 12.07, "CCSD(T)": 12.15}, {"member": "e⁻ + Al(NCO)2 → Al(NCO)⁺ + NCO + 2 e⁻ (X = NCO, isocyanato)", "ωB97M-V": 12.21, "PBE0-D3(BJ)": 12.34, "r²SCAN-D4": 12.3, "B2GP-PLYP-D3(BJ)": 12.38, "CCSD(T)": 12.34}], "agreement": {"margin": 0.05, "all methods": {"on_each_member's_sign": {"agree": 4, "disagree": 0}, "on_each_pair's_order": {"agree": 5, "disagree": 0, "too_close_to_tell": 1}}, "PBE0-D3(BJ) against ωB97M-V": {"on_each_member's_sign": {"agree": 4, "disagree": 0}, "on_each_pair's_order": {"agree": 5, "disagree": 0, "too_close_to_tell": 1}, "mean_difference": 0.0775, "mean_absolute_difference_as_percent_of_the_mean_size": 0.7, "mean_absolute_difference_in_changes_between_members_as_percent_of_their_mean_size": 5.5}, "r²SCAN-D4 against ωB97M-V": {"on_each_member's_sign": {"agree": 4, "disagree": 0}, "on_each_pair's_order": {"agree": 5, "disagree": 0, "too_close_to_tell": 1}, "mean_difference": 0.05, "mean_absolute_difference_as_percent_of_the_mean_size": 0.8, "mean_absolute_difference_in_changes_between_members_as_percent_of_their_mean_size": 11.0}, "B2GP-PLYP-D3(BJ) against ωB97M-V": {"on_each_member's_sign": {"agree": 4, "disagree": 0}, "on_each_pair's_order": {"agree": 5, "disagree": 0, "too_close_to_tell": 1}, "mean_difference": 0.005, "mean_absolute_difference_as_percent_of_the_mean_size": 0.7, "mean_absolute_difference_in_changes_between_members_as_percent_of_their_mean_size": 11.6}, "CCSD(T) against ωB97M-V": {"on_each_member's_sign": {"agree": 4, "disagree": 0}, "on_each_pair's_order": {"agree": 5, "disagree": 0, "too_close_to_tell": 1}, "mean_difference": 0.0725, "mean_absolute_difference_as_percent_of_the_mean_size": 0.6, "mean_absolute_difference_in_changes_between_members_as_percent_of_their_mean_size": 5.2}}}, {"quantity": "the threshold at 0 K of dissociative attachment, with the electron on what remains, in eV", "methods_and_checks": ["A threshold is the least energy that an electron has to bring for the parts at rest, with no barrier or resonance calculated, and a negative one means that the step gives out energy. Single points in PySCF, in a triple-zeta basis with diffuse functions (quadruple zeta for CCSD(T)), on ωB97X-D3(BJ) structures, with a shared spin–orbit shift and, unless the value is vertical, zero-point energy. A member may never have been made. Each ion has the lowest form that any start reached. Other isomers weren't searched for, and may lie lower. Thresholds of attachment aren't checked against measurements."], "members": [{"member": "e⁻ + AlH(NCO) → Al(NCO)⁻ + H (X = H)", "ωB97M-V": 1.32, "PBE0-D3(BJ)": 1.25, "r²SCAN-D4": 1.41, "B2GP-PLYP-D3(BJ)": 1.35, "CCSD(T)": 1.28}, {"member": "e⁻ + AlMe(NCO) → Al(NCO)⁻ + CH3 (X = Me)", "ωB97M-V": 1.29, "PBE0-D3(BJ)": 1.27, "r²SCAN-D4": 1.25, "B2GP-PLYP-D3(BJ)": 1.31, "CCSD(T)": 1.21}, {"member": "e⁻ + AlCl(NCO) → Al(NCO)⁻ + Cl (X = Cl)", "ωB97M-V": 2.81, "PBE0-D3(BJ)": 2.81, "r²SCAN-D4": 2.99, "B2GP-PLYP-D3(BJ)": 2.87, "CCSD(T)": 2.75}, {"member": "e⁻ + Al(NCO)2 → Al(NCO)⁻ + NCO (X = NCO, isocyanato)", "ωB97M-V": 2.92, "PBE0-D3(BJ)": 2.96, "r²SCAN-D4": 3.05, "B2GP-PLYP-D3(BJ)": 3.17, "CCSD(T)": 2.94}], "agreement": {"margin": 0.05, "all methods": {"on_each_member's_sign": {"agree": 4, "disagree": 0}, "on_each_pair's_order": {"agree": 5, "disagree": 0, "too_close_to_tell": 1}}, "PBE0-D3(BJ) against ωB97M-V": {"on_each_member's_sign": {"agree": 4, "disagree": 0}, "on_each_pair's_order": {"agree": 5, "disagree": 0, "too_close_to_tell": 1}, "mean_difference": -0.0125, "mean_absolute_difference_as_percent_of_the_mean_size": 1.6, "mean_absolute_difference_in_changes_between_members_as_percent_of_their_mean_size": 5.5}, "r²SCAN-D4 against ωB97M-V": {"on_each_member's_sign": {"agree": 4, "disagree": 0}, "on_each_pair's_order": {"agree": 5, "disagree": 0, "too_close_to_tell": 1}, "mean_difference": 0.09, "mean_absolute_difference_as_percent_of_the_mean_size": 5.3, "mean_absolute_difference_in_changes_between_members_as_percent_of_their_mean_size": 11.0}, "B2GP-PLYP-D3(BJ) against ωB97M-V": {"on_each_member's_sign": {"agree": 4, "disagree": 0}, "on_each_pair's_order": {"agree": 5, "disagree": 0, "too_close_to_tell": 1}, "mean_difference": 0.09, "mean_absolute_difference_as_percent_of_the_mean_size": 4.3, "mean_absolute_difference_in_changes_between_members_as_percent_of_their_mean_size": 11.3}, "CCSD(T) against ωB97M-V": {"on_each_member's_sign": {"agree": 4, "disagree": 0}, "on_each_pair's_order": {"agree": 5, "disagree": 0, "too_close_to_tell": 1}, "mean_difference": -0.04, "mean_absolute_difference_as_percent_of_the_mean_size": 2.4, "mean_absolute_difference_in_changes_between_members_as_percent_of_their_mean_size": 5.0}}}]}